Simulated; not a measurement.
{"material": "amorphous SiO₂/largely crystalline HfO₂ with an oxide layer of 75% Zr and 25% Ce", "family": "dipole layers between amorphous silica and largely crystalline hafnia", "design": {"dopant": "Ce", "codopant": "Zr", "share": 75}, "added_cations_1e14_per_cm2": {"Ce": 1.81, "Zr": 5.44}, "method": "Learned potentials made this structure. NEP89 quenched the two films, and PET-MAD relaxed them, and then, with every mass set to 25 u, melted the middle of the stack at 5000 K, held it at 3200 K for 4.5 ps, cooled it to 1400 K in 9 ps and then to 100 K, and relaxed it. r²SCAN at 500 eV (PAW, Γ point, dipole correction) then relaxed it for up to 12 steps, towards 0.12 eV/Å. Atoms tagged 0 stayed where the potentials put them, and those tagged 2 moved as one body. The undoped stacks' and crystalline oxides' values were calculated beforehand in the DFT code, with the same PAW files. A threshold shift is the vacuum step of a blank, which is the same stack with a layer of HfO₂, less this stack's.", "check_against_measurements": "This method missed its check: for six elements, differences between mean shifts were 0.32 V off, where 0.25 was allowed and predicting no change gives 0.44. That supports a large change's direction, and not its size. The other quantities are unchecked. No measured shift was compared for Ce. No measured shift was compared for Zr.", "limits": "There is no silicon channel, gate metal or fixed charge, and the layer was put at the interface by hand. The potentials have no explicit long-range electrostatics. PET-MAD's energies favour large dipoles more than r²SCAN's do, so it probably exaggerates differences between layers. The slab's free faces can set its gap. The melt's height is fixed by an assumed volume for each oxide, which the added thickness mostly repeats.", "note": "This is one small glass. Its step scatters from glass to glass by 0.6 to 1.2 V, depending on the layer, so only the mean of many is a prediction. A state's shares are as the DFT code divides it among the atoms, and another division would give other shares.", "zero_of_the_shifts": "The blank only adds HfO₂ to HfO₂, which should shift nothing, yet its vacuum step lies 0.26 ± 0.05 V from that of the stack with no layer, for an unknown cause. So the zero of these shifts is unsure by about that much, and those from the blank were mostly more negative than the measured ones.", "threshold_shift_of_all_cells_V": {"mean": -0.289, "standard_error": 0.06, "cells": 124, "mean_from_the_stack_with_no_layer": -0.02}, "r2SCAN": {"vacuum_step_hafnia_less_silica_eV": -0.293, "slab_gap_eV": 1.552, "highest_filled_state_shares": {"Si": 0.0, "O": 0.95, "Hf": 0.05, "Zr": 0.0, "Ce": 0.0}, "lowest_empty_state_shares": {"Si": 0.0, "O": 0.03, "Hf": 0.0, "Zr": 0.0, "Ce": 0.97}, "threshold_shift_V": -1.502, "largest_force_left_eV_per_angstrom": 0.114, "dopants": {"Ce": {"effective_coordination_number": 4.78, "oxygen_bond_angstrom": 2.215, "share_of_its_oxygens_on_Si": 0.4, "share_of_its_oxygens_on_Hf": 0.6}, "Zr": {"effective_coordination_number": 4.9, "oxygen_bond_angstrom": 2.051, "share_of_its_oxygens_on_Si": 0.21, "share_of_its_oxygens_on_Hf": 0.62}}, "Si_O_Si_bridges": 41, "oxygens_on_one_Si": 13, "O_O_bonds": 0}, "structure_from_the_learned_potentials": {"cell_angstrom": [10.5, 10.5, 29.0], "elements": "Si O O Si O O Si O O O O O O O O O O O Si Si O Si O O O O Si Si O O Si O O Si Si O Si O Si Si O O O O Si Si O O O O O O O Si Si O O O Si Si Si O O Si O O O Si O O O Si O O O O Hf O O O O Hf O O O O Hf O O O O O O Hf O Hf O O Hf O O O O Hf Hf Hf Hf Hf O Hf Hf Hf Hf O Hf Hf Hf O Hf O O O O Hf O Hf O O O O O O O O O O Hf O O Hf O Hf O O O Zr O Zr O O O O O Zr O Zr O O Ce O O Zr Zr O O O Ce O", "tags": "001001101000110110010000100110111011001001111000011011011100100101110101111211211112112222121222212212221121211121221122111221112212122211222112111111111111111111111111", "positions_angstrom": [[9.808, 4.388, 5.891], [6.827, 3.411, 7.685], [0.427, 7.986, 14.054], [0.954, 9.727, 6.338], [6.502, 7.398, 5.342], [3.12, 4.859, 10.674], [2.962, 4.448, 9.145], [2.878, 5.903, 8.247], [8.4, 7.516, 9.68], [0.759, 0.532, 5.353], [5.803, 4.938, 5.894], [9.678, 7.114, 7.346], [5.411, 5.265, 12.598], [2.645, 1.832, 11.42], [9.866, 4.404, 7.506], [3.769, 8.015, 9.764], [9.155, 9.296, 11.459], [4.779, 7.23, 7.18], [6.358, 0.833, 6.326], [8.427, 7.883, 11.274], [8.28, 4.0, 5.497], [10.03, 7.358, 5.783], [0.396, 3.266, 5.398], [7.738, 0.859, 7.225], [6.04, 4.613, 10.031], [0.888, 8.255, 5.657], [6.811, 3.658, 6.088], [0.442, 7.134, 12.674], [2.674, 9.795, 11.185], [4.859, 0.7, 7.043], [10.46, 4.058, 8.961], [4.03, 7.672, 12.366], [5.969, 2.833, 12.024], [3.263, 0.778, 7.477], [5.821, 3.435, 8.943], [0.961, 5.719, 13.284], [3.914, 7.117, 8.523], [10.159, 9.804, 7.36], [6.205, 1.513, 11.126], [6.037, 6.415, 6.538], [4.265, 3.652, 8.504], [10.361, 1.0, 11.731], [6.104, 1.986, 9.579], [1.548, 3.726, 8.803], [2.777, 4.337, 18.988], [0.844, 1.93, 6.203], [7.196, 6.24, 7.696], [6.655, 10.052, 5.345], [10.175, 5.834, 5.216], [9.514, 3.038, 9.876], [9.471, 6.902, 12.039], [2.39, 1.992, 6.766], [1.554, 7.517, 11.499], [3.42, 0.649, 10.705], [7.415, 8.677, 5.74], [6.946, 7.875, 11.858], [10.276, 5.2, 10.166], [3.293, 0.803, 9.087], [9.21, 0.554, 7.872], [8.287, 7.394, 8.115], [9.091, 0.335, 11.037], [6.299, 2.237, 5.482], [8.869, 8.301, 5.095], [2.988, 8.243, 11.319], [10.222, 1.77, 7.403], [7.953, 4.557, 11.631], [7.65, 0.939, 11.496], [6.328, 4.387, 11.646], [7.6, 8.695, 7.382], [9.075, 0.361, 9.425], [2.43, 9.941, 7.006], [9.412, 4.151, 11.125], [10.006, 4.902, 20.312], [6.183, 0.259, 20.158], [7.83, 4.673, 17.537], [6.247, 9.057, 23.893], [8.158, 5.116, 19.424], [4.339, 9.67, 14.188], [2.749, 9.06, 23.895], [8.07, 9.44, 18.74], [8.704, 2.987, 19.617], [9.588, 8.555, 17.6], [0.258, 1.876, 14.623], [4.494, 6.654, 21.891], [7.56, 1.379, 17.667], [4.597, 8.475, 19.657], [4.492, 2.656, 23.467], [9.745, 6.618, 23.852], [0.996, 9.379, 22.082], [2.745, 3.805, 23.905], [9.247, 6.895, 18.997], [6.243, 1.364, 23.838], [1.278, 4.614, 18.478], [2.746, 10.494, 22.362], [0.988, 1.409, 21.882], [6.248, 10.495, 22.365], [4.491, 1.404, 21.882], [10.144, 3.551, 12.477], [9.747, 10.498, 22.368], [9.747, 9.062, 23.9], [4.419, 0.148, 18.195], [4.496, 9.377, 22.076], [7.996, 1.408, 21.886], [4.497, 7.91, 23.472], [0.194, 2.537, 19.88], [9.417, 3.595, 14.513], [0.993, 2.656, 23.472], [4.39, 1.464, 19.728], [6.24, 3.805, 23.895], [0.716, 6.36, 19.342], [2.683, 9.313, 18.691], [0.673, 6.492, 15.445], [7.998, 7.911, 23.472], [8.113, 5.075, 14.304], [6.244, 5.245, 22.371], [2.744, 5.246, 22.378], [6.059, 9.178, 18.441], [0.799, 9.722, 17.922], [0.996, 7.913, 23.477], [9.744, 1.366, 23.843], [9.003, 7.328, 16.123], [5.534, 2.792, 18.745], [2.505, 3.456, 13.501], [9.746, 5.248, 22.378], [7.999, 6.657, 21.89], [4.609, 6.526, 19.744], [2.802, 0.155, 20.214], [5.716, 4.782, 16.094], [7.996, 4.131, 22.085], [8.0, 9.379, 22.08], [6.053, 7.226, 14.941], [2.746, 6.618, 23.848], [3.894, 5.206, 18.175], [2.742, 1.363, 23.833], [0.995, 4.132, 22.09], [6.249, 6.615, 23.843], [6.429, 3.035, 16.98], [5.936, 7.129, 18.028], [4.491, 4.128, 22.08], [7.994, 2.659, 23.472], [9.743, 3.808, 23.904], [7.987, 1.039, 19.554], [6.292, 5.455, 20.214], [0.992, 6.659, 21.894], [2.881, 5.295, 20.324], [4.265, 10.481, 15.935], [2.231, 7.632, 19.576], [1.167, 2.098, 12.758], [5.566, 1.584, 15.838], [2.417, 0.684, 16.143], [3.603, 8.589, 16.95], [6.222, 9.597, 16.51], [10.406, 4.701, 15.731], [7.517, 0.433, 15.597], [0.353, 2.081, 18.023], [0.528, 0.883, 16.5], [7.113, 9.97, 13.948], [2.803, 2.793, 19.434], [3.206, 5.215, 12.867], [4.969, 0.456, 11.25], [2.675, 6.132, 15.197], [5.824, 8.535, 13.417], [7.488, 6.004, 15.826], [8.04, 2.466, 15.394], [9.849, 0.686, 20.188], [9.345, 10.16, 16.235], [4.354, 6.587, 16.333], [0.757, 7.144, 17.39]]}, "structure_after_r2SCAN": {"cell_angstrom": [10.5, 10.5, 29.0], "elements": "Si O O Si O O Si O O O O O O O O O O O Si Si O Si O O O O Si Si O O Si O O Si Si O Si O Si Si O O O O Si Si O O O O O O O Si Si O O O Si Si Si O O Si O O O Si O O O Si O O O O Hf O O O O Hf O O O O Hf O O O O O O Hf O Hf O O Hf O O O O Hf Hf Hf Hf Hf O Hf Hf Hf Hf O Hf Hf Hf O Hf O O O O Hf O Hf O O O O O O O O O O Hf O O Hf O Hf O O O Zr O Zr O O O O O Zr O Zr O O Ce O O Zr Zr O O O Ce O", "tags": "001001101000110110010000100110111011001001111000011011011100100101110101111211211112112222121222212212221121211121221122111221112212122211222112111111111111111111111111", "positions_angstrom": [[9.808, 4.388, 5.891], [6.827, 3.411, 7.685], [0.648, 8.213, 13.958], [0.954, 9.727, 6.338], [6.502, 7.398, 5.342], [3.204, 4.9, 10.676], [2.981, 4.468, 9.168], [2.878, 5.903, 8.247], [8.428, 7.537, 9.674], [0.759, 0.532, 5.353], [5.803, 4.938, 5.894], [9.678, 7.114, 7.346], [5.504, 5.256, 12.591], [2.681, 1.834, 11.394], [9.866, 4.404, 7.506], [3.854, 7.99, 9.791], [9.422, 9.336, 11.354], [4.779, 7.23, 7.18], [6.358, 0.833, 6.326], [8.604, 7.96, 11.245], [8.28, 4.0, 5.497], [10.03, 7.358, 5.783], [0.396, 3.266, 5.398], [7.738, 0.859, 7.225], [6.117, 4.578, 10.029], [0.888, 8.255, 5.657], [6.811, 3.658, 6.088], [0.571, 7.185, 12.728], [2.67, 9.768, 11.157], [4.859, 0.7, 7.043], [10.484, 4.092, 8.948], [4.292, 7.894, 12.416], [6.108, 2.804, 12.002], [3.263, 0.778, 7.477], [5.82, 3.426, 8.938], [0.898, 5.788, 13.514], [3.914, 7.117, 8.523], [10.159, 9.804, 7.36], [6.225, 1.484, 11.081], [6.037, 6.415, 6.538], [4.265, 3.652, 8.504], [10.302, 1.163, 11.82], [6.069, 1.96, 9.546], [1.567, 3.73, 8.839], [3.195, 4.892, 18.925], [0.844, 1.93, 6.203], [7.196, 6.24, 7.696], [6.655, 10.052, 5.345], [10.175, 5.834, 5.216], [9.531, 3.116, 9.892], [9.667, 6.96, 11.959], [2.39, 1.992, 6.766], [1.855, 7.341, 11.653], [3.427, 0.627, 10.699], [7.415, 8.677, 5.74], [7.168, 8.074, 11.906], [10.291, 5.305, 10.066], [3.304, 0.784, 9.084], [9.21, 0.554, 7.872], [8.287, 7.394, 8.115], [9.156, 0.38, 11.036], [6.299, 2.237, 5.482], [8.869, 8.301, 5.095], [3.17, 8.269, 11.37], [10.222, 1.77, 7.403], [8.026, 4.626, 11.679], [7.617, 0.777, 11.383], [6.412, 4.373, 11.641], [7.6, 8.695, 7.382], [9.16, 0.454, 9.428], [2.43, 9.941, 7.006], [9.473, 4.282, 11.091], [10.424, 5.447, 20.239], [6.597, 0.867, 20.066], [8.142, 5.246, 17.489], [6.669, 9.677, 23.806], [8.552, 5.668, 19.368], [4.625, 10.14, 14.121], [3.171, 9.68, 23.807], [8.47, 9.991, 18.683], [9.092, 3.574, 19.508], [9.974, 9.088, 17.591], [0.518, 2.294, 14.616], [4.916, 7.274, 21.803], [7.962, 1.925, 17.554], [5.046, 9.076, 19.58], [4.914, 3.276, 23.379], [10.167, 7.238, 23.764], [1.418, 9.999, 21.994], [3.167, 4.425, 23.817], [9.667, 7.449, 18.979], [6.665, 1.984, 23.75], [1.683, 5.164, 18.449], [3.168, 11.114, 22.274], [1.41, 2.029, 21.794], [6.67, 11.115, 22.277], [4.913, 2.024, 21.794], [10.33, 3.78, 12.382], [10.169, 11.118, 22.28], [10.169, 9.682, 23.812], [4.82, 0.701, 18.092], [4.918, 9.997, 21.988], [8.418, 2.027, 21.798], [4.919, 8.53, 23.384], [0.611, 3.153, 19.822], [9.859, 4.194, 14.496], [1.415, 3.276, 23.384], [4.811, 2.021, 19.64], [6.662, 4.425, 23.807], [1.158, 6.914, 19.327], [3.109, 9.881, 18.613], [0.922, 6.88, 15.53], [8.42, 8.531, 23.385], [8.552, 5.671, 14.345], [6.666, 5.865, 22.283], [3.166, 5.866, 22.29], [6.476, 9.752, 18.337], [1.18, 10.243, 17.908], [1.418, 8.532, 23.389], [10.166, 1.986, 23.755], [9.376, 7.814, 16.153], [5.917, 3.332, 18.606], [2.629, 3.644, 13.368], [10.168, 5.868, 22.29], [8.421, 7.276, 21.802], [4.992, 7.133, 19.652], [3.216, 0.73, 20.12], [6.044, 5.319, 15.991], [8.418, 4.75, 21.997], [8.422, 9.999, 21.992], [6.342, 7.741, 14.872], [3.168, 7.237, 23.76], [4.292, 5.757, 18.087], [3.164, 1.983, 23.745], [1.417, 4.752, 22.002], [6.671, 7.235, 23.755], [6.814, 3.586, 16.852], [6.296, 7.702, 17.872], [4.913, 4.748, 21.992], [8.416, 3.279, 23.384], [10.165, 4.427, 23.816], [8.403, 1.633, 19.458], [6.689, 6.056, 20.123], [1.414, 7.279, 21.806], [3.286, 5.868, 20.242], [4.654, 11.032, 15.849], [2.754, 8.147, 19.443], [1.224, 2.269, 12.706], [5.946, 2.126, 15.715], [2.801, 1.202, 16.124], [3.972, 9.138, 16.854], [6.603, 10.172, 16.414], [10.751, 5.086, 15.952], [7.93, 0.985, 15.499], [0.782, 2.64, 17.985], [0.914, 1.389, 16.511], [7.467, 10.409, 13.906], [3.224, 3.361, 19.402], [3.345, 5.424, 12.893], [4.981, 0.436, 11.246], [2.932, 6.522, 15.124], [6.116, 9.038, 13.366], [7.781, 6.573, 15.828], [8.402, 3.036, 15.273], [10.257, 1.293, 20.108], [9.722, 10.663, 16.193], [4.63, 7.126, 16.242], [1.168, 7.667, 17.376]]}, "run_times": ["melt and quench of 2 cells with the learned potential PET-MAD, 64 runs (168 atoms): 2,177 to 7,781 s each on 4 vCPUs (AMD EPYC, Intel Xeon).", "r²SCAN relaxation, 128 runs (168 atoms): 385 to 3,536 s each on 16 vCPUs (AMD EPYC, Intel Xeon).", "HSE06 single point, 4 runs (168 atoms): 550 to 2,776 s each on 16 vCPUs (AMD EPYC, Intel Xeon)."]}